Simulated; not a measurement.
{"formula": "YMgSn", "space_group": "Pnma", "property": "orbital make-up of the electronic states", "method": {"name": "r²SCAN, with Löwdin's projections of the states", "program": "our DFT code", "known_error": "In our tests on 61 crystals, our DFT code and VASP agreed within 0.05 eV on a centre and 1 point on a share nine times in ten, but another choice of orbitals often changes a share by 10 to 60% of itself, and typically moves a centre by 0.1 eV, or by 0.3 for an early metal's d and 0.7 for a metal's p."}, "notes": ["Our DFT code projects the states on free atoms' orbitals, made orthogonal by Löwdin's method, and our own script averages over energy, so counts and shares are approximate.", "A shell's centre is the mean energy of the middle 80% of its filled states, over all its element's atoms, and its marks are the means around their 10% and 90% points. Its count includes its share of the bonds, so a formally empty shell has one too.", "Energies are from the Fermi level, and states are counted down to −17 eV. A shell may have gaps between its marks, so its centre is a mean and needn't be a level. Weight in a distant band can pull a mark far out, and the centre too.", "Densities of states are of both spins, and are converged to about 5%, except beside narrow peaks and in dips. Those at the Fermi level are averaged over about 0.1 eV, so beside a steep edge they take in its tail.", "The rest of the states lies in shells that aren't named, such as most elements' outer s, or in no orbital, as between the atoms. Most metals' empty p shells aren't projected on, so their neighbours' counts and shares take in part of that weight.", "The d shell of Y is wide enough to take in part of the neighbours' states, so its weight in the filled states and at the Fermi level can be too high.", "These states are calculated without spin–orbit coupling, which would split Sn 5p."], "caution": "The crystal's structure or ground state is in some doubt; see the notes after the results.", "structure": {"cell": {"a": 7.529, "b": 4.486, "c": 9.02}, "sites": [["Y", "4c", 0.0295, 0.25, 0.1746], ["Mg", "4c", 0.1468, 0.25, 0.5623], ["Sn", "4c", 0.2631, 0.25, 0.8752]], "relaxed_in": "r²SCAN", "starting_structure": "a calculated one from the Open Quantum Materials Database"}, "values": {"filled_shells": {"Y 4d": {"electrons_per_atom": 2.2, "centre_eV": -1.88, "lower_mark_eV": -5.8, "upper_mark_eV": -0.2}, "Sn 5s": {"electrons_per_atom": 1.5, "centre_eV": -7.98, "lower_mark_eV": -8.8, "upper_mark_eV": -5.4}, "Sn 5p": {"electrons_per_atom": 3.7, "centre_eV": -2.57, "lower_mark_eV": -4.4, "upper_mark_eV": -1.3}}, "states_at_the_fermi_level_per_eV_per_atom": 0.46, "mean_states_per_eV_per_atom_in_ranges_from_the_fermi_level": {"−1.5 to 0 eV": 0.38, "−0.3 to 0 eV": 0.54, "0 to 0.3 eV": 0.41, "0 to 1.5 eV": 0.56}, "shares_at_the_fermi_level_percent": {"Y 4d": 71, "Sn 5p": 8, "Sn 5s": 1, "the rest": 19}, "states_at_the_fermi_level_per_eV_per_atom_of_its_element": {"Y 4d": 0.99, "Sn 5s": 0.011, "Sn 5p": 0.12}}, "ground_state": {"method": "r²SCAN", "program": "our DFT code", "energy_above_hull_meV_per_atom": 41, "magnetic_order": "ferromagnetic"}, "notes_on_the_results": {"notes": ["Within 1.5 eV of the Fermi level the density of states, per eV and atom and averaged over about 0.1 eV, is highest (0.77) at +1.25 eV. Within 1.5 eV of the Fermi level it is lowest (0.26) at −0.60 eV.", "The remaining notes are on the crystal's structure and ground state.", "The crystal lies 41 meV per atom above another structure of this formula, one built by analogy with a form of TbMgSn, in space group I4/mmm.", "DFT often gives a metal weak moments that the real one lacks, so this one's may not be real."]}, "run_times": {"this_property": ["Our DFT code, r²SCAN single point with density of states (12 atoms, 160 k-points, 1,080-point k-mesh for the density of states, spin-polarised): 69 s on 16 vCPUs (AMD EPYC)."]}}